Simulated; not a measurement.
{"formula": "BiSiSe3", "space_group": "R-3", "property": "point defect", "of": {"defect": "Si vacancy"}, "method": {"name": "r²SCAN+rVV10 supercell at one k-point, searched from several starting structures in PBEsol, corrected for its size, and set against HSE06's band edges", "program": "VASP 6.6.1, with our DFT code for the band edges and the permittivity, and pydefect 0.10.1 for the correction"}, "notes": ["Charges from +2 to −4 were calculated, in a supercell of 50 atoms whose images lie 10.4 Å apart. There, at one mean-value k-point, away from Γ, VASP relaxed 25 defect structures with PBEsol, and then, with r²SCAN+rVV10, the best at each charge that the defect held. A relaxation stops, often at its first step in the second functional, once it is predicted to gain under 4 meV more in the first or 8 meV in the second, and that gain is counted. One that runs out of steps may have up to 50 meV left. The size correction (after Kumagai and Oba) uses a static permittivity of 7 to 29 by axis.", "Two or more of the vacancy's holes can bond the anions around it in many ways, and the search began from few of those. In our tests on cations' vacancies a wider one lowered some states by over 1 eV, and changed the stable charges of 25 of 38, mostly by adding a positive one low in the gap. So at the charges that hold that many holes the energy may be too high, and a stable charge or a level may be missing or wrong. Whether a charge more positive than −1 is stable isn't known, since that turns on an energy that this method can't give.", "The remaining notes are on the crystal's structure and ground state.", "The ground state's two gaps alone don't show whether spin–orbit coupling has inverted the bands.", "Without spin–orbit coupling, the gap in r²SCAN+rVV10 of a compound of Pb, Bi or Po can be far wider than the real one, as it is in PbTe and Bi₂Te₃.", "With spin–orbit coupling a gap in r²SCAN+rVV10 is usually too narrow, unless the bands are inverted, so it needn't be nearer the real one than the gap without."], "caution": "Some of these results are doubtful; see the notes after them.", "structure": {"cell": {"a": 6.797, "c": 20.546}, "sites": [["Bi", "6c", 0, 0, 0.1671], ["Si", "6c", 0, 0, 0.4442], ["Se", "18f", 0.0018, 0.3207, 0.5908]], "relaxed_in": "r²SCAN+rVV10", "starting_structure": "a guess, made by putting other elements into another crystal's structure, and relaxing or resizing it with learned potentials"}, "values": {"host_band_gap_eV": 1.3, "stable_charges": [-1, -2], "further_charges_may_be_stable": true, "transition_levels": [{"charges": "-1/-2", "above_valence_band_eV": null, "below_conduction_band_eV": null}], "formation_energy_with_fermi_level_at_valence_band_top_eV": {"-1": null, "-2": 1.83, "-3": 3.44, "-4": 5.18}, "formation_energy_with_fermi_level_in_mid_gap_eV": 0.53, "growth_for_these_energies": {"favours_the_defect": "most", "chemical_potentials_from_elements_at_0_K_eV": {"Si": -0.62}, "in_equilibrium_with": ["solid Bi₂Se₃ from the Materials Project", "solid SiSe₂ (structure by analogy)"]}, "opposite_growth": {"chemical_potentials_from_elements_at_0_K_eV": {"Si": 0.0}, "in_equilibrium_with": ["elemental Si"], "adds_to_formation_energy_eV": 0.62}}, "ground_state": {"method": "r²SCAN+rVV10", "program": "our DFT code", "energy_above_hull_meV_per_atom": 0, "magnetic_order": "none"}, "notes_on_the_results": {"notes": ["Aligned by the mean electrostatic potential, HSE06's valence-band top lies 0.16 eV below r²SCAN+rVV10's, and its conduction-band bottom 0.10 eV above r²SCAN+rVV10's, whose gap is 1.04 eV with the supercell's settings. These values leave out spin–orbit coupling, which narrows the ground state's gap by 0.52 eV. Unless it is said below, a deep level stays put while those edges move, so its depth changes by that edge's shift.", "The level (−1/−2) isn't settled: at a charge of −1, its hole might trap itself in so polar a crystal, and no distortion that would trap it was calculated. It isn't known whether the defect can turn positive.", "At a charge of −2, one Si atom nearby moves 1.1 Å, to lie between two empty sites, and then has 6 Se at 2.48 to 2.51 Å.", "At a charge of 0 it or the atoms near it can rearrange, but the best such structure that was found misses being stable by 0.13 eV where it comes nearest: one Se atom nearby moves 1.6 Å towards the site, and then has 1 Si at 2.33 Å and 1 Se at 2.39 Å.", "These further numbers aren't settled. A state at a charge of −1 isn't counted, since a carrier might trap itself more deeply. If it is counted, then by r²SCAN+rVV10's own states, at +2, +1, 0, −1, −2, −3 and −4, (−1/−2) lies 0.33 eV inside the valence band, and the metastable (0/−1) lies 0.31 eV above the valence-band top.", "These numbers aren't settled, and are only for information. With the Fermi level at the valence-band top, the formation energy came out at 1.94 eV at a charge of +2, 1.99 eV at +1, 1.72 eV or less at 0 and 1.75 eV or less at −1. A bound isn't a run's energy, but that of the next charge with a weakly bound carrier added.", "With the Fermi level less than 0.38 eV below the conduction-band bottom its energy is below zero, so it would form until it had pushed the Fermi level back.", "The size correction reaches 1.8 eV, so the energy at a charge of −4 is less sure. Only the nearest neighbours are listed, so longer bonds may be left out."], "on_the_method": {"known_error": "This sort of defect wasn't checked systematically, but donors' levels deeper than 0.1 eV were 0.4 eV from measured ones on average, and anion vacancies' 0.6 eV; formation energies were 0.5 eV off for Schottky and Frenkel pairs, nearly all in halides, and a like calculation of neutral oxygen vacancies was 0.8 eV off."}}, "run_times": {"this_property": ["Our DFT code, r²SCAN single point, 2 runs (10 atoms): 10 s (50 k-points) and 22 s (196 k-points) on 4 vCPUs (Intel Xeon).", "Our DFT code, r²SCAN single point with band energies, 2 runs (10 atoms, 50 k-points): 9 s (bands at 3 k-points) and 19 s (bands at 36 k-points) on 4 vCPUs.", "Our DFT code, HSE06 single point with band energies (10 atoms, 4×4×4 k-mesh, bands at 1 k-point): 2.0 min on 16 vCPUs (Intel Xeon).", "Our DFT code, r²SCAN single point with band energies (10 atoms, 81 k-points, bands at 4 k-points): 10 s on 4 vCPUs (Intel Xeon).", "Our DFT code, r²SCAN DFPT Γ-point phonons, permittivity and Born charges with their ground state (10 atoms, 98 k-points, further k-points of its own for the field's response): 97 s on 16 vCPUs (Intel Xeon).", "pydefect, finite-size charge corrections, 27 runs: 2 to 4 s each on 4 vCPUs, summing to 64 s.", "Its runs, timed or not, include those on the perfect crystal, and any on an element, but not those behind its hull of competing phases."]}}